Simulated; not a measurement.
{"formula": "Ru2Rh3", "space_group": "C2/m", "property": "Mössbauer parameters", "of": {"nucleus": "99Ru"}, "method": {"name": "r²SCAN", "program": "dft", "known_error": "In our tests its isomer shifts missed 11 measured ones by 0.06 mm/s on average, of a range of 1.9."}, "notes": ["The parameters are for atoms at rest. Velocities are for the γ ray of 89.4 keV. The coupling is eQVzz, for the excited level's tabulated quadrupole moment Q of +231 mb (Stone, IAEA, INDC(NDS)-0833, 2021).", "The isomer shift is against Ru metal, from the density at the nucleus by a straight line that is fitted to the measured shifts of 11 sites. Four of those are complex ions, which we calculated in salts of our own choice. We haven't compared this nucleus's calculated couplings with measured ones."], "values": {"sites": {"Ru": {"isomer_shift_mm_per_s": -0.04, "quadrupole_coupling_mm_per_s": -0.1, "Vzz_1e21_V_per_m2": -1.31, "asymmetry": 0.33, "Vzz_axis": "along its bonds to Rh and Ru"}}}, "structure": {"cell": {"a": 8.474, "b": 3.788, "c": 5.986, "beta": 134.83}, "sites": [["Ru", "4i", 0.1976, 0, 0.5939], ["Rh", "2a", 0, 0, 0], ["Rh", "4i", 0.4047, 0, 0.203]], "relaxed_in": "r²SCAN", "starting_structure": "a calculated one from the Alexandria database"}, "ground_state": {"method": "r²SCAN", "program": "dft", "energy_above_hull_meV_per_atom": 44, "magnetic_order": "none"}, "notes_on_the_results": {"notes": ["By Löwdin's projections, Ru's d orbitals hold 7.17 electrons, and dxy + dx²−y² − (dxz + dyz)/2 − dz² is −0.02, with z along the axis of Vzz. These counts move charge from anions to cations, so they compare only between sites with like neighbours, and to about 0.03 electron. A positive imbalance makes Vzz more positive, but uneven p orbitals, which aren't counted, often outweigh it.", "The remaining notes are on the crystal's structure and ground state.", "Another structure of this formula, one from our own calculations in space group P-3m1, lies 38 meV per atom below the crystal."]}, "run_times": {"this_property": ["r²SCAN single point with electric field gradients, 2 runs (5 atoms): 13 s (2,916 k-points) and 33 s (6,000 k-points) on 16 vCPUs (AMD EPYC).", "r²SCAN single point (5 atoms, 1,296 k-points): 28 s on 4 vCPUs (AMD EPYC).", "Together these used 14 vCPU-minutes."]}}